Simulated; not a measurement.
{"formula": "ZnIn2S4", "space_group": "R3m", "property": "refractive index and optical absorption", "method": {"name": "r²SCAN+rVV10 by independent particles, moved to HSE06's gap, without excitons, local fields, phonons or spin–orbit coupling", "program": "dft", "known_error": "In our tests on 54 crystals with direct gaps over 1.2 eV, it missed the refractive index measured below the gap by 3% on average, while Abbe numbers were about a quarter too high, and absorption near the edge was often only half the measured."}, "notes": ["Local fields would lower the index and the absorption most for light polarised perpendicular to its layers. In our tests on four layered semiconductors, that index less the one within the layers was 0.2 to 0.6 too high, so a large birefringence may be half the real one, and a small one many times too small or of the wrong sign.", "The onsets share the error of HSE06's gap. In our tests on 150 semiconductors to which it gave 1 to 4 eV, HSE06 missed the measured gap by 0.3 eV on average, and was up to about 1 eV too narrow in ionic ones.", "The remaining notes are on the crystal's structure and ground state.", "A real form can lie above another if it is made at high pressure or temperature. DFT can also misrank two forms, as r²SCAN puts rutile above anatase, and hcp Co above bcc."], "caution": "Some of these results are doubtful; see the notes after them.", "values": {"refractive_index_at_long_wavelengths": 2.58, "electronic_permittivity": 6.66, "refractive_index_at_589_nm": 2.81, "refractive_index_at_589_nm_by_polarisation": {"across c": 2.67, "along c": 3.08}, "birefringence_at_long_wavelengths": 0.181, "birefringence_at_589_nm": 0.415, "abbe_number": null, "onset_of_direct_absorption_at_1_per_μm_eV": 1.68, "onset_above_band_gap_eV": 0.6, "onset_of_direct_absorption_at_10_per_μm_eV": 2.51, "direct_absorption_at_589_nm_per_μm": 3.6, "efficiency_of_an_ideal_solar_cell_0.5_μm_thick_by_direct_absorption_percent": 24.5}, "measured": ["Measured on ZnIn2S4 (layered): electronic permittivity 6 (in the basal plane, 300 K, infrared).", "Measured on ZnIn2S4 (phase not stated): electronic permittivity 6 (in the basal plane, 300 K, uniaxial (non-spinel) modification, infrared)."], "structure": {"cell": {"a": 3.875, "c": 73.333}, "sites": [["Zn", "3a", 0, 0, 0], ["Zn", "3a", 0, 0, 0.1668], ["In", "3a", 0, 0, 0.2814], ["In", "3a", 0, 0, 0.448], ["In", "3a", 0, 0, 0.5606], ["In", "3a", 0, 0, 0.7272], ["S", "3a", 0, 0, 0.0461], ["S", "3a", 0, 0, 0.1317], ["S", "3a", 0, 0, 0.2129], ["S", "3a", 0, 0, 0.5071], ["S", "3a", 0, 0, 0.5939], ["S", "3a", 0, 0, 0.6737], ["S", "3a", 0, 0, 0.7605], ["S", "3a", 0, 0, 0.9652]], "relaxed_in": "r²SCAN+rVV10", "starting_structure": "a measured one from the Crystallography Open Database"}, "ground_state": {"method": "r²SCAN+rVV10", "program": "dft", "energy_above_hull_meV_per_atom": 78, "magnetic_order": "none"}, "notes_on_the_results": {"notes": ["Every transition is moved up by 0.53 eV, which makes the least direct gap 1.08 eV, as in HSE06. That is also its band gap.", "The transition across r²SCAN+rVV10's least direct gap, at Γ, is weak: its Kane energy 2|p|²/m is 0.84 eV, as a mean over polarisations (1.3 across c and 0.00 along c). That is summed over the 4 transitions within about 0.03 eV of the lowest. The first transition at that point whose mean Kane energy is 1 eV or more lies 0.62 eV higher.", "Direct absorption that is under 1 per μm, but can still matter in a thick piece, begins at the least direct gap of 1.08 eV.", "Some polarisation reaches 1 per μm at 1.15 eV, and at 1.69 eV all of them do, a spread of 0.55 eV. By axis, it is first reached at 1.15 eV across c and 1.69 eV along c. In between, the strongest absorption falls back to 1.1 per μm, at 1.69 eV.", "Up to 8 eV, the mean ε₂, smoothed, has 5 peaks, of which the lowest in energy and the most prominent are 3.5 at 2.9 eV, 5.2 at 4.5 eV, 9.2 at 5.6 eV and 9.0 at 7.1 eV.", "Light of 589 nm lies above the direct gap, so the index there is the real part of a complex one, which we haven't tested and which can change fast with the wavelength. The mean index rises by 0.1557 from 656 to 486 nm, for an Abbe number of 11.6, which doesn't count, since the crystal absorbs at or near those wavelengths.", "Sunlight (AM1.5G) offers 44.5 mA/cm² above the band gap of 1.08 eV, of which a film 500 nm thick on a mirror, with no reflection at its front, absorbs 34.0. With only the radiative loss of a perfect absorber with that gap, a film's efficiency would be 24.5%.", "The remaining notes are on the crystal's structure and ground state.", "The crystal's relaxation moved far from the starting structure.", "The crystal lies 78 meV per atom above another structure of this formula, one from the Materials Project in space group Fd-3m.", "At its size, the gap in r²SCAN+rVV10 is typically 20 to 40% too narrow, by our tests, and can be under half the real one."]}, "run_times": {"this_property": ["HSE06 single point with band energies (14 atoms, 49 k-points, bands at 2 k-points): 29 s on 16 vCPUs (AMD EPYC).", "r²SCAN+rVV10 single point with independent-particle optics, 2 runs (14 atoms, 121 k-points): 61 s (1 k-point for the optics, 21 empty bands) and 7.3 min (60 empty bands) on 4 vCPUs (AMD EPYC).", "Together these used 41 vCPU-minutes."]}}